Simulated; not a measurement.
{"formula": "CsFePaO5", "space_group": "C2/c", "property": "Bader charges", "method": {"name": "r²SCAN+U (U = 2.5 eV on Fe), with Bader's analysis of the density", "program": "our DFT code", "known_error": "In our tests on over 100 crystals, our DFT code's and VASP's mean charges of an element differed by 0.01 e in the median, and by about 0.3 e at most, in perchlorates, where our DFT code's match a calculation with all the electrons."}, "notes": ["Sites are numbered by element in the order of the structure's list, and are given only where an element's atoms differ by 0.05 e or more.", "A Bader charge is not an oxidation state: in a salt it's usually smaller, and in an alloy it also counts how the atoms share the space.", "Our own script averages the atoms' charges, and gives any maximum of the density on a bond between two like atoms of a non-metal or metalloid to those atoms.", "The values leave out spin–orbit coupling.", "The remaining notes are on the crystal's structure and ground state.", "Few compounds of Pa have been made, so a missing competing phase is likelier than usual.", "In our tests on oxides, the gap in r²SCAN with a U missed measured ones by 0.5 eV on average, and was about as often too wide as too narrow.", "With spin–orbit coupling a gap in r²SCAN+U is usually too narrow, so it needn't be nearer the real one than the gap without.", "r²SCAN+U can choose the wrong magnetic order, or give one to a crystal that really has none."], "caution": "The crystal's structure or ground state is in some doubt; see the notes after the results.", "values": {"mean_charges_e": {"Cs": 0.86, "Fe": 1.88, "Pa": 3.0, "O": -1.15}, "charges_of_unlike_sites_e": {"O1": -1.2, "O2": -1.14, "O3": -1.13}, "mean_basin_volumes_Å3": {"Cs": 33.4, "Fe": 9.8, "Pa": 16.0, "O": 16.5}}, "structure": {"cell": {"a": 8.12, "b": 10.397, "c": 8.021, "beta": 122.77}, "sites": [["Cs", "4e", 0, 0.3374, 0.25], ["Fe", "4e", 0, 0.6968, 0.25], ["Pa", "4a", 0, 0, 0], ["O", "4e", 0, 0.0655, 0.25], ["O", "8f", 0.0828, 0.1908, 0.6368], ["O", "8f", 0.2013, 0.4156, 0.8582]], "relaxed_in": "r²SCAN+U (U = 2.5 eV on Fe)", "starting_structure": "a calculated one from the Alexandria database"}, "ground_state": {"method": "r²SCAN+U", "program": "our DFT code", "energy_above_hull_meV_per_atom": 162, "magnetic_order": "antiferromagnetic"}, "notes_on_the_results": {"notes": ["The remaining notes are on the crystal's structure and ground state.", "The ground state's band edges weren't searched for again with spin–orbit coupling, so its gap with that may be too wide."]}, "run_times": {"this_property": ["Our DFT code, r²SCAN+U single point with Bader charges (32 atoms, 72 k-points, spin-polarised): 69 s on 16 vCPUs (Intel Xeon)."]}}